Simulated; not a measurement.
{"formula": "Na2Cu(SO4)2·2H2O", "space_group": "P2_1/c", "property": "effective masses", "method": {"name": "r²SCAN without spin–orbit coupling or phonons, as the bare bands' conductivity masses, averaged over each edge's carriers at 300 K", "program": "The DFT code and BoltzTraP2 26.3.1"}, "notes": ["A carrier's mass is the harmonic mean over directions.", "The distance to the next band is the least at one k-point, among the states within 0.1 eV of the edge.", "A density-of-states mass is that of one band with both spins which would hold as many carriers.", "The moments are held in their order, which a real crystal may have lost at 300 K. Another order, even of nearly the same energy, can halve or double a heavy mass.", "Values are capped at 50 mₑ. A heavier mass is only rough, and the interpolation's noise can make it far too light.", "Coordinates of k are in the reciprocal axes of the conventional cell.", "The remaining notes are on the crystal's structure and ground state.", "r²SCAN can choose the wrong magnetic order, or give one to a crystal that really has none."], "caution": "Some of these results are doubtful; see the notes after them.", "structure": {"cell": {"a": 5.769, "b": 12.597, "c": 5.546, "beta": 109.02}, "sites": [["Na", "4e", 0.4288, 0.124, 0.7918], ["Cu", "2a", 0, 0, 0], ["H", "4e", 0.0688, 0.2006, 0.018], ["H", "4e", 0.2934, 0.1451, 0.2182], ["S", "4e", 0.2405, 0.6183, 0.0423], ["O", "4e", 0.0034, 0.6725, 0.9833], ["O", "4e", 0.1694, 0.1351, 0.049], ["O", "4e", 0.2355, 0.5422, 0.8304], ["O", "4e", 0.2973, 0.5578, 0.2825], ["O", "4e", 0.4417, 0.6941, 0.0574]], "relaxed_in": "r²SCAN", "starting_structure": "a measured one from the Crystallography Open Database"}, "values": {"electron_mass_mₑ": 38, "electron_masses_by_direction_mₑ": {"along b": 26, "at 4° from c": 29, "at 4° from the normal to the bc plane": "over 50"}, "electron_density_of_states_mass_mₑ": 12, "effective_density_of_conduction_states_at_300_K_per_cm3": 1e+21, "conduction_bottom_at": "zone-boundary point k = (0.5, 0, 0)", "distance_to_the_next_conduction_band_of_its_spin_eV": 0.0, "distance_to_the_conduction_bottom_of_the_other_spin_eV": 3.68, "hole_mass_mₑ": 9.3, "hole_masses_by_direction_mₑ": {"along c": 3.7, "normal to the bc plane": 27, "along b": "over 50"}, "hole_density_of_states_mass_mₑ": 7.8, "effective_density_of_valence_states_at_300_K_per_cm3": 5.4e+20, "valence_top_at": "zone-boundary point k = (0.5, 0, 0)", "distance_to_the_next_valence_band_of_its_spin_eV": 0.0, "distance_to_the_valence_top_of_the_other_spin_eV": 0.24}, "ground_state": {"method": "r²SCAN", "program": "dft", "energy_above_hull_meV_per_atom": 0, "magnetic_order": "ferromagnetic", "kind_of_order_is_decided_in_this_method": false}, "notes_on_the_results": {"notes": ["Electrons, whose edge lies at the zone-boundary point k = (0.5, 0, 0): 25.7 mₑ along b, 28.8 at 4° from c and 180 at 4° from the normal to the bc plane, with a harmonic mean of 38.0. Their density-of-states mass, that of one band with both spins which would hold as many carriers as all their valleys do, is 12.0 mₑ. At the edge's own wavevector, the next band of its spin lies 0.07 eV higher. Among the states within 0.1 eV of the edge, that vertical distance falls to zero. The other spin's edge lies about 3.68 eV higher.", "Holes, whose edge lies at the zone-boundary point k = (0.5, 0, 0): 3.69 mₑ along c, 26.6 normal to the bc plane and 70 along b, with a harmonic mean of 9.28. Their density-of-states mass, that of one band with both spins which would hold as many carriers as all their valleys do, is 7.78 mₑ. At the edge's own wavevector, the next band of its spin lies 0.01 eV lower. Among the states within 0.1 eV of the edge, that vertical distance falls to zero. The other spin's edge lies about 0.24 eV lower.", "The gap of these bands, 1.68 eV, is well under HSE06's, 4.24, but HSE06 can overstate the gaps of such compounds, so either may be the nearer.", "The remaining notes are on the crystal's structure and ground state.", "The magnetic order is undecided, since the lowest states are too close to rank with confidence.", "Without a U, the gap in r²SCAN of a compound with moments on an open d shell can be several times too narrow."], "on_the_method": {"known_error": "We have no test on magnets or on bands as narrow as its electrons' and holes', whose masses depend strongly on the functional, and whose real carriers often hop as small polarons."}}, "run_times": {"this_property": ["r²SCAN single point with band energies, 5 runs (38 atoms, 96 k-points, spin-polarised): from 54 s (bands at 1 k-point) to 3.1 min (bands at 320 k-points) on 16 vCPUs, summing to 11 min.", "BoltzTraP2, band interpolation and Boltzmann transport (38 atoms, 7 bands, 226 irreducible k-points): 4 s on 4 vCPUs (AMD EPYC).", "Together these used 3.0 vCPU-hours."]}}